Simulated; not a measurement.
{"what": "the Ga 2p XPS line, atom by atom", "series": ["the Ga 2p line in this stack, by the atom's bonds and depth, with typical atoms of the commonest and the most unlike bondings", "the core lines of Al₂O₃ on GaN(0001) and of stacks of the same bonding, by the channel's share of Al", "the Ga 2p line of Ga in each bonding at an interface, from that of the Al₀.₂₅Ga₀.₇₅N there, by the stack"], "stack": "Al₂O₃ on Al₀.₂₅Ga₀.₇₅N(0001)", "model": "The clean cell has 285 atoms and is 11.5 × 11.5 Å in the plane. It repeats 13 Å of Al₀.₂₅Ga₀.₇₅N and 11 Å of amorphous Al₂O₃, with no vacuum. The cell is a periodic stack of 13 Å of Al₀.₂₅Ga₀.₇₅N(0001), at GaN's r²SCAN lattice in the plane, and 11 Å of amorphous Al₂O₃, of about 3.2 g/cm³. The alloy's Al atoms lie at random, while its band edges are those of an ordered crystal. The channel's two faces have 12 N–Al, 10 Ga–O, 4 Al–O, 3 N–H and 1 Ga–H bonds. The film has just enough oxygen to close every shell. The learned potentials NEP89 and PET-MAD melted the film and cooled it over about 110 ps, with restraints that kept the faces' chosen bonds, the layers and a small dipole, and hindered its crystallising. It was chosen from several such quenches for a clean gap and a weak field in the channel, in r²SCAN, as Al₂O₃ on GaN(0001), whose elements were then changed. r²SCAN made and undid 24 defects in it, to let it settle, and relaxed its atoms and its period. A real interface has many local structures, and this is only one model. The disorder of so small a cell leaves a built-in field of about 0.6 V/nm in the film, in HSE06, which shifts its levels with depth. The Al₂O₃ has partly ordered, following the crystal, with its O in five planes, so it is no true glass, though its band edges are taken as the glass's.", "method": "XPS binding energies by ΔSCF in VASP 6.6.1, with plane waves to 420 eV and PAW potentials, in the screened hybrid HSE06, the meta-GGA r²SCAN and the GGA PBEsol, each self-consistent. A binding energy is the total energy with one core electron taken from one atom, less the ground state's, with the atoms held. The valence electrons relax about the hole. The hole is spherical and has no spin, and the other core electrons are frozen, so there are no multiplets, spin–orbit splittings, satellites or widths. The structures were relaxed beforehand in our DFT code's HSE06. The runs have the one k-point (¼, ¼, ¼). The electron leaves the cell, and the hole's periodic images are removed by this study's own solution of Komsa and Pasquarello's model, with the layers' calculated optical permittivities. That leaves a lone hole at its nearest interface, with the thick layer on each side going on for ever, and with any layer of under 8.5 Å between them as it is. No layer has free carriers. The PAW files are Al_GW, Ga_d, H, N and O. VASP's warning from BRMIX comes once, as a charged cell's run starts from neutral atoms' densities, and is harmless there. Where mixing didn't settle, a run went on by direct minimisation, and any error from FEXCP is that first try's.", "known_errors": "Against measurements, this study's HSE06 values (r²SCAN's at metals) were off on average by 0.32 eV (28.4%) in 55 shifts of atoms at interfaces or defects (with the right sign in 50 of the 51 of 0.3 eV or more), 0.33 eV (12.1%) in 16 shifts between layers (with the right sign in 16 of the 16 of 0.3 eV or more) and 0.42 eV (42% of a typical shift of 1 eV) in 38 lines counted from another element's or from a metal's Fermi level. Our marks are 25% with nine right signs in ten for each of the first two groups, and 0.5 eV for the third. By those, the first misses. Without GeO₂'s values, whose miss led us to change Ge's PAW file, the first group was 0.29 eV (26.6%) off, and the first misses. 49 more measured values have no calculated one. A measured peak's assignment to a bonding is itself often inferred, and some were measured on another shell, as Ga's and Ge's 3d. Of the shifts in the first two groups, Ga's 6 were 0.39 eV (55%) off, too small. As a test of the frozen core, HSE06's shifts between gas molecules were set against all-electron ΔSCF in PySCF: Ga 2p was, on average over 2 shifts, 0.08 eV (5%) too large. In r²SCAN, a cell of twice the area moved six shifts in three clean stacks by up to 0.04 eV (4% of a shift of 1 eV), and a 4 × 4 mesh of k-points by up to 0.01. A shift between two layers includes this model's interface dipole. Its error can only be judged from the band offsets, which have the functional's own error too. In our DFT code's HSE06 its barrier for holes from Al₀.₂₅Ga₀.₇₅N into amorphous Al₂O₃, at its (0001) face, is 0.77 eV (77%) under the median of 2 laboratories' measurements.", "conventions": "A shift is positive where the binding energy is higher, and counts from a layer's mean line in the clean stack: Ga 2p from that of the Al₀.₂₅Ga₀.₇₅N. A mean line is that of the layer's regular inner atoms, with their mean initial state and the mean screening of up to three of them. A shift's initial-state part is that of the core's Kohn–Sham level in the ground state, and its final-state part is the rest, which comes from how the hole is screened. Each binding energy is calculated as a difference from the same line in a gas. A shift uses no measured value. The valence edge of Al₀.₂₅Ga₀.₇₅N is its bulk's, at the layer's middle in the clean stack, in each functional's own bands, and a crystal's includes spin–orbit coupling. Its distance from this cell's last filled level is our DFT code's, with r²SCAN's for PBEsol. A measurement from the Fermi level is higher by that level's height over the edge. An IAO charge is an atom's charge in our DFT code's intrinsic atomic orbitals, in HSE06, without the hole. Atoms keep their numbers in the clean stack. A depth counts from the plane that divides two layers, which an interface's own atoms can lie on either side of. Interface 1 is the Ga face, (0001), of Al₀.₂₅Ga₀.₇₅N under Al₂O₃. Interface 2 is the N face, (000-1), of Al₀.₂₅Ga₀.₇₅N under Al₂O₃.", "mean_lines": [{"line": "Ga 2p", "layer": "Al₀.₂₅Ga₀.₇₅N", "inner_atoms": 34, "of_which_a_hole_counts_in_the_mean": 1, "shift_eV": "the zero", "Ga 2p binding energy from the valence edge of Al₀.₂₅Ga₀.₇₅N, less that of gaseous GaCl₃ from the vacuum, eV": {"HSE06": -11.24, "r²SCAN": -10.66, "PBEsol": -10.32}, "standard_deviation_of_their_initial_state_shifts_in_PBEsol_eV": 0.05, "slope_of_the_layer's_initial_state_shifts_along_z_in_PBEsol_eV_per_nm": -0.04, "part of the line that is screening by the other layers, in the continuum model, eV": 0.03}], "atoms_with_a_hole": [{"atom": "Ga80", "place": "6.0 Å into the Al₀.₂₅Ga₀.₇₅N from interface 1", "bonds_angstrom": {"N67": 1.947, "N66": 1.951, "N95": 1.952, "N62": 1.959}, "iao_charge": 0.85, "Ga 2p shift, eV": {"HSE06": 0.01, "r²SCAN": 0.0, "PBEsol": 0.0}, "parts_of_PBEsol's_shift_eV": {"initial_state": 0.0, "final_state": 0.0}}, {"atom": "Ga138", "place": "1.1 Å into the Al₀.₂₅Ga₀.₇₅N from interface 1", "bonds_angstrom": {"O153": 1.844, "N124": 1.929, "N123": 1.936, "N133": 1.949}, "iao_charge": 0.91, "Ga 2p shift, eV": {"HSE06": 0.21, "r²SCAN": 0.21, "PBEsol": 0.19}, "parts_of_PBEsol's_shift_eV": {"initial_state": -0.03, "final_state": 0.22}}, {"atom": "Ga144", "place": "0.9 Å into the Al₀.₂₅Ga₀.₇₅N from interface 1", "bonds_angstrom": {"H159": 1.541, "N135": 1.971, "N126": 1.975, "N130": 1.982}, "iao_charge": 0.66, "Ga 2p shift, eV": {"HSE06": -0.21, "r²SCAN": -0.19, "PBEsol": -0.2}, "parts_of_PBEsol's_shift_eV": {"initial_state": -0.18, "final_state": -0.02}}, {"atom": "Ga23", "place": "1.6 Å into the Al₀.₂₅Ga₀.₇₅N from interface 2", "bonds_angstrom": {"N2": 1.945, "N9": 1.959, "N38": 1.962, "N5": 1.969}, "iao_charge": 0.83, "Ga 2p shift, eV": {"HSE06": 0.07, "r²SCAN": 0.06, "PBEsol": 0.07}, "parts_of_PBEsol's_shift_eV": {"initial_state": 0.02, "final_state": 0.05}}], "agreement_of_the_functionals_on_those_shifts": {"margin": 0.1, "all methods": {"on_each_atom's_sign": {"agree": 2, "disagree": 0, "too_close_to_tell": 2}, "on_each_pair's_order": {"agree": 5, "disagree": 0, "too_close_to_tell": 1}}, "r²SCAN against HSE06": {"on_each_atom's_sign": {"agree": 2, "disagree": 0, "too_close_to_tell": 2}, "on_each_pair's_order": {"agree": 5, "disagree": 0, "too_close_to_tell": 1}, "mean_difference": 0.0, "mean_absolute_difference_as_percent_of_the_mean_size": 8.0, "mean_absolute_difference_in_changes_between_atoms_as_percent_of_their_mean_size": 7.6}, "PBEsol against HSE06": {"on_each_atom's_sign": {"agree": 2, "disagree": 0, "too_close_to_tell": 2}, "on_each_pair's_order": {"agree": 5, "disagree": 0, "too_close_to_tell": 1}, "mean_difference": -0.005, "mean_absolute_difference_as_percent_of_the_mean_size": 8.0, "mean_absolute_difference_in_changes_between_atoms_as_percent_of_their_mean_size": 7.6}}, "PBEsol's initial-state shifts of all the Ga atoms, with no hole": [{"layer": "Al₀.₂₅Ga₀.₇₅N", "bonded_to": "three N and one H", "atoms": 1, "mean_eV": -0.18}, {"layer": "Al₀.₂₅Ga₀.₇₅N", "bonded_to": "four N", "atoms": 45, "mean_eV": 0.0, "range_eV": [-0.19, 0.19]}, {"layer": "Al₀.₂₅Ga₀.₇₅N", "bonded_to": "three N and one O", "atoms": 10, "mean_eV": -0.01, "range_eV": [-0.25, 0.23]}], "median minutes for one hole on 32 CPUs, with each functional starting from the last one's orbitals": {"PBEsol": 5.5, "r²SCAN": 5.7, "HSE06": 36.6}, "run_times": ["single points of the ground state in VASP, in PBEsol, then r²SCAN, then HSE06 (285 atoms): 2,915 s on 32 vCPUs (AMD EPYC).", "single points with a core hole in VASP, in PBEsol, then r²SCAN, then HSE06, 4 runs (285 atoms): 1,780 to 4,097 s each on 32 vCPUs (AMD EPYC, Intel Xeon)."]}